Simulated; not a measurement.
{"formula": "C6H16Cu2N2O12", "space_group": "P-1", "property": "band gap and magnetic moments under pressure", "method": {"name": "r²SCAN+rVV10, from cells of slightly less and more volume with the shape and atoms relaxed, at 0 K", "program": "dft", "known_error": "In our tests of r²SCAN on nine mostly stiff crystals without moments, the gap's dE/d ln V was on average 1.0 eV from the measured one and its dE/dP 7 meV per GPa, though a soft crystal's error per GPa can be many times that, and those tests say nothing of a magnet's slopes."}, "notes": ["Its molecules, chains or layers are only weakly bound to one another, so the modulus, and any slope per GPa, is rough.", "The remaining notes are on the crystal's structure and ground state.", "r²SCAN binds monovalent Cu in oxides too weakly against divalent Cu and the metal, by about 0.1 eV for each Cu atom in our test against measurement. So it makes Cu₂O unstable against CuO and Cu, though the real one is stable.", "Without a U, the gap in r²SCAN+rVV10 of a compound with moments on an open d shell can be several times too narrow.", "r²SCAN+rVV10 can choose the wrong magnetic order, or give one to a crystal that really has none."], "caution": "Some of these results are doubtful; see the notes after them.", "structure": {"cell": {"a": 6.68, "b": 7.195, "c": 7.797, "alpha": 74.03, "beta": 89.75, "gamma": 67.2}, "sites": [["N", "2i", 0.0608, 0.3856, 0.328], ["H", "2i", 0.1057, 0.7483, 0.7975], ["H", "2i", 0.1398, 0.0688, 0.3381], ["H", "2i", 0.2968, 0.8707, 0.0783], ["H", "2i", 0.322, 0.1081, 0.7881], ["H", "2i", 0.3364, 0.7052, 0.5383], ["H", "2i", 0.4336, 0.1564, 0.6096], ["H", "2i", 0.412, 0.845, 0.6301], ["H", "2i", 0.5111, 0.674, 0.0662], ["Cu", "2i", 0.2353, 0.5363, 0.2348], ["C", "2i", 0.0224, 0.5835, 0.5272], ["C", "2i", 0.0596, 0.2297, 0.2465], ["C", "2i", 0.1834, 0.2476, 0.083], ["O", "2i", 0.1333, 0.6734, 0.4306], ["O", "2i", 0.1945, 0.1334, 0.9859], ["O", "2i", 0.268, 0.3845, 0.0506], ["O", "2i", 0.3814, 0.7173, 0.1308], ["O", "2i", 0.3905, 0.0525, 0.6919], ["O", "2i", 0.4633, 0.72, 0.5853]], "relaxed_in": "r²SCAN+rVV10", "starting_structure": "a measured one from the Crystallography Open Database"}, "values": {"gap_slope_with_pressure_meV_per_GPa": -19.7, "gap_slope_with_log_volume_eV": 0.41, "least_direct_gap_slope_with_log_volume_eV": 0.41, "log_moment_slope_with_log_volume": 0.02, "hydrostatic_bulk_modulus_GPa": 20.7}, "ground_state": {"method": "r²SCAN+rVV10", "program": "dft", "energy_above_hull_meV_per_atom": 108, "band_gap_eV": 1.98, "magnetic_order": "antiferromagnetic"}, "notes_on_the_results": {"notes": ["With 2% less and more volume (steps of 0.02 in ln V), and the shape and atoms relaxed, in the same magnetic order, the pressure changes by +0.46 and −0.37 GPa, which is a bulk modulus of 20.7 GPa. Each 1% of volume changes a by 0.50%, b by 0.19% and c by 0.21%, and the angles too.", "The r²SCAN+rVV10 gap changes by −11 meV when squeezed and by +5 meV when stretched, so dE/d ln V is 0.41 eV and dE/dP is −19.7 meV per GPa. The two sides differ, so that slope is rough.", "The least direct gap changes by −11 meV when squeezed and by +6 meV when stretched, so its dE/d ln V is 0.41 eV and its dE/dP is −20.0 meV per GPa. The two sides differ, so that slope is rough.", "The integral of the spin density's size, which is 0.06 μB per atom, changes by −0.05% when squeezed and by +0.04% when stretched, so d ln m/d ln V is 0.02.", "A slope of under 1 eV in the volume is within the method's error, so even its sign is unsure.", "The remaining notes are on the crystal's structure and ground state.", "Its volume ends 6% smaller than in the measured structure from which it began. The calculation leaves out thermal and zero-point expansion."]}, "run_times": {"this_property": ["r²SCAN+rVV10 relaxation in a fixed cell, 11 runs (38 atoms, 120 k-points, spin-polarised): from 2.0 min (1 step) to 5.2 min (9 steps) on 16 vCPUs, summing to 39 min.", "r²SCAN+rVV10 single point with band energies, 3 runs (38 atoms, 120 k-points, spin-polarised): from 81 s (bands at 78 k-points) to 1.8 min (bands at 79 k-points) on 16 vCPUs, summing to 4.7 min.", "Together these used 12 vCPU-hours."]}}